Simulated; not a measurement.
{"formula": "Sr2AgAuO4", "space_group": "C2/m", "property": "band gap under pressure", "method": {"name": "r²SCAN, from cells of slightly less and more volume with the shape and atoms relaxed, at 0 K", "program": "dft", "known_error": "In our tests of r²SCAN on nine mostly stiff crystals without moments, the gap's dE/d ln V was on average 1.0 eV from the measured one and its dE/dP 7 meV per GPa, though a soft crystal's error per GPa can be many times that."}, "notes": ["The slopes leave out spin–orbit coupling, which can change them.", "The remaining notes are on the crystal's structure and ground state.", "r²SCAN puts Cu's and Ag's filled d levels too high, so such a compound's gap is typically 0.8 to 1.5 eV too narrow, and can close."], "caution": "Some of these results are doubtful; see the notes after them.", "structure": {"cell": {"a": 7.261, "b": 9.529, "c": 3.612, "beta": 91.42}, "sites": [["Ag", "2a", 0, 0, 0], ["Sr", "4f", 0.25, 0.25, 0.5], ["Au", "2b", 0, 0.5, 0], ["O", "4g", 0, 0.2855, 0], ["O", "4i", 0.2509, 0, 0.73]], "relaxed_in": "r²SCAN", "starting_structure": "a calculated one, made by putting other elements into a structure from the Materials Project or the Crystallography Open Database and relaxing it with the learned potential PET-OMat"}, "values": {"gap_slope_with_pressure_meV_per_GPa": -7.5, "gap_slope_with_log_volume_eV": 0.69, "least_direct_gap_slope_with_log_volume_eV": -1.11, "hydrostatic_bulk_modulus_GPa": 91.3}, "ground_state": {"method": "r²SCAN", "program": "dft", "energy_above_hull_meV_per_atom": 22, "band_gap_eV": 1.71, "band_gap_with_spin_orbit_eV": 1.73, "magnetic_order": "none"}, "notes_on_the_results": {"notes": ["With 2% less and more volume (steps of 0.02 in ln V), and the shape and atoms relaxed, the pressure changes by +1.91 and −1.74 GPa, which is a bulk modulus of 91.3 GPa. Each 1% of volume changes a by 0.23%, b by 0.28% and c by 0.49%, and the angles too.", "The r²SCAN gap changes by −14 meV when squeezed and by +13 meV when stretched, so dE/d ln V is 0.69 eV and dE/dP is −7.5 meV per GPa.", "The least direct gap changes by +22 meV when squeezed and by −23 meV when stretched, so its dE/d ln V is −1.11 eV and its dE/dP is 12.2 meV per GPa.", "A slope of under 1 eV in the volume is within the method's error, so even its sign is unsure."]}, "run_times": {"this_property": ["r²SCAN relaxation in a fixed cell, 7 runs (8 atoms, 300 k-points): from 9 s (2 steps) to 17 s (4 steps) on 16 vCPUs (AMD EPYC), summing to 86 s.", "r²SCAN single point with band energies, 3 runs (8 atoms, 80 k-points, bands at 68 k-points): 10 to 11 s each on 4 vCPUs (AMD EPYC), summing to 31 s.", "Together these used 25 vCPU-minutes."]}}